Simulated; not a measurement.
{"formula": "CaRh2Zn2B", "space_group": "P4/mmm", "property": "plasma frequency and Fermi velocity", "method": {"name": "r²SCAN", "program": "The DFT code and BoltzTraP2 26.3.1", "known_error": "In our tests on 28 metals, its plasma frequencies missed the measured ones by 13% in the median and were mostly too high, most of all in the magnets Fe and FeSn, at 1.7 and 2.6 times the measured."}, "notes": ["BoltzTraP2 interpolated the bands from 205 irreducible k-points. The sums over the Fermi surface are at 300 K, without spin–orbit coupling. The plasma frequency is Drude's, unscreened. All electrons are taken to have one mean free path λ, which isn't calculated. Correlations that make electrons heavier are left out."], "values": {"plasma_frequency_eV": 4.15, "rms_fermi_velocity_1e5_m_per_s": 5.33, "resistivity_times_mean_free_path_1e-16_ohm_m2": 16.1, "lowest_plasma_frequency_eV": 4.05, "highest_plasma_frequency_eV": 4.34, "resistivity_times_mean_free_path_along_best_axis_1e-16_ohm_m2": 15.2, "resistivity_times_mean_free_path_along_worst_axis_1e-16_ohm_m2": 16.6}, "structure": {"cell": {"a": 4.112, "c": 5.589}, "sites": [["Ca", "1a", 0, 0, 0], ["Rh", "2e", 0, 0.5, 0.5], ["Zn", "2h", 0.5, 0.5, 0.2217], ["B", "1b", 0, 0, 0.5]], "relaxed_in": "r²SCAN", "starting_structure": "a calculated one from the Alexandria database"}, "ground_state": {"method": "r²SCAN", "program": "dft", "energy_above_hull_meV_per_atom": 39, "magnetic_order": "none"}, "notes_on_the_results": {"notes": ["The plasma frequency is 4.05 eV in the ab plane and 4.34 along c, with a root mean square of 4.15. On their own k-mesh, these sums have 0.36 states per eV and atom at the Fermi level.", "The resistivity times λ is 16.6 × 10⁻¹⁶ Ω m² in the ab plane and 15.2 along c, with a harmonic mean of 16.1."]}, "run_times": {"this_property": ["r²SCAN single point with band energies, 3 runs (6 atoms, 490 k-points): from 11 s (bands at 205 k-points) to 27 s (bands at 90 k-points) on 4 vCPUs, summing to 54 s.", "BoltzTraP2, band interpolation and Boltzmann transport, 2 runs (6 atoms, 3 bands): 5 s (90 irreducible k-points) and 5 s (205 irreducible k-points) on 4 vCPUs (Intel Xeon).", "Together these used 4.3 vCPU-minutes."]}}